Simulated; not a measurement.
{"formula": "BaMnB2O5", "space_group": "P2_1/c", "property": "magnetic ground state among collinear orders", "method": {"name": "r²SCAN+U (U = 1.7 eV on Mn)", "program": "dft", "known_error": "On oxides and halides with a U in our tests, it told rightly whether a magnet has a net moment or is an antiferromagnet in 158 of 184, missed measured ordered moments by 0.3 μB on average, and gave an order to 10 of 11 that really have none. Its competing phases and elements may have used one too. Put on one zero, their energies agreed within 0.13 meV per atom in nine of ten, but about one magnetic run in fifty ended in another state."}, "notes": ["The moments are spins alone, and a site's is that within a sphere whose radius is about 0.4 of its atom's shortest bond.", "A label such as O5 counts that element's sites, in the structure's order.", "In our tests on oxides of divalent Mn or Ni, the gap in r²SCAN with a U was mostly too narrow, by up to 1.8 eV."], "caution": "Some of these results are doubtful; see the notes after them.", "values": {"magnetic_order": "antiferromagnetic", "kind_of_order_is_decided_in_this_method": true, "net_moment_μB_per_formula_unit": 0.0, "site_moments_μB": {"Mn": [4.13, -4.13], "O5": [0.04, -0.04]}, "list_of_orders": [{"order": "the ground state's order (spins opposed in none of the Mn–Mn pairs at 3.31 Å, all at 3.44 Å and none at 8.29 Å)", "energy_meV_per_magnetic_atom": -22}, {"order": "spins opposed in none of the Mn–Mn pairs at 3.31 Å, all at 3.44 Å and all at 8.29 Å", "energy_meV_per_magnetic_atom": -22}, {"order": "spins opposed in all of the Mn–Mn pairs at 3.31 Å, all at 3.44 Å and none at 8.29 Å", "energy_meV_per_magnetic_atom": -19.7}, {"order": "spins opposed in all of the Mn–Mn pairs at 3.31 Å, all at 3.44 Å and all at 8.29 Å", "energy_meV_per_magnetic_atom": -19.7}, {"order": "parallel spins", "energy_meV_per_magnetic_atom": 0}]}, "structure": {"cell": {"a": 8.294, "b": 8.668, "c": 6.524, "beta": 92.74}, "sites": [["Ba", "4e", 0.1493, 0.0804, 0.224], ["Mn", "4e", 0.4681, 0.6882, 0.4702], ["B", "4e", 0.1792, 0.7171, 0.146], ["B", "4e", 0.2955, 0.0509, 0.6985], ["O", "4e", 0.0455, 0.7019, 0.594], ["O", "4e", 0.1737, 0.5538, 0.1233], ["O", "4e", 0.3232, 0.7183, 0.7188], ["O", "4e", 0.3305, 0.1693, 0.5724], ["O", "4e", 0.3608, 0.0299, 0.8906]], "relaxed_in": "r²SCAN+U (U = 1.7 eV on Mn)", "starting_structure": "a calculated one from the Materials Cloud three-dimensional crystals database, as copied in the data set Massive Atomic Diversity"}, "ground_state": {"method": "r²SCAN+U", "program": "dft", "energy_above_hull_meV_per_atom": 0}, "notes_on_the_results": {"notes": ["By their coarse meshes of k-points, the list's energies can be several meV off.", "Spins are parallel out to 3.33 Å, and opposed in all of the Mn–Mn pairs at 3.43 Å. The spins form alternating (001) layers, 3.3 Å apart.", "This is the lowest state found from 13 collinear starts. The list's distances and energies, per Mn, are from rougher runs with fewer k-points, on the structure relaxed from parallel spins. With the two compared states relaxed and with the full k-points, this state lies 23 meV per Mn below parallel spins. The list leaves out further states, from −11.2 up."]}}